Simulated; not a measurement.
{"formula": "MgZnSe2", "space_group": "P-4m2", "property": "a dopant's or impurity's charge states, levels and formation energy", "of": {"defect": "Au on Zn's site"}, "series": ["Guests on Zn's site in MgZnSe2 (P-4m2)", "Au on Zn's site in different crystals"], "results": {"r²SCAN+rVV10": {"method": {"name": "r²SCAN+rVV10 supercell at one k-point, searched from several starting structures in PBEsol, corrected for its size, and set against HSE06's band edges, with the energies of the states that are stable or nearly so from a larger supercell of 96 atoms", "program": "VASP 6.6.1 for the supercells and the alignment of the band edges, and our DFT code for the host's permittivities, gap in HSE06 and competing phases, with our own scripts for the search, the relaxations and the size correction", "known_error": "As it's run here, against 33 measured levels of 4d and 5d metals on a site (21 in Si or Ge), this method was 0.18 eV off on average, or 14% of the gap (35% at worst), and mostly too high, where guessing mid-gap is 26% off. Any that it didn't find in the gap (5) count as at its edge. That passed our mark. As it's run here, 23 levels of single acceptors were 0.20 eV from measured ones on average, or 48% of their mean depth, and mostly too deep. It gave no value for 1 more, which may be the harder ones. The tests of the method as it's run here weren't blind: the calculation, and our rules for which values count, were refined after results on those cases had been seen, though nothing was fitted to them. With earlier builds and no larger supercell, a blind test missed our pass mark on 15 acceptors, whose depths were 0.20 eV from measured ones on average (75% of the mean depth), and mostly too large. Formation energies were checked only for 8 interstitial 3d metals in Si, and were 0.43 eV (16%) from measured ones on average, and mostly too low.", "formation_energies": "They are VASP's, all raised by 0.06 eV, which is our DFT code's difference from it on single points at a charge of −1, each with its own elements. That is because VASP's PAW files here are lighter."}, "values": {"host_band_gap_in_HSE06_eV": 2.94, "stable_charges": [1, 0, -1], "transition_levels": [{"charges": "+1/0", "above_valence_band_eV": 0.43, "below_conduction_band_eV": 2.51}, {"charges": "0/-1", "above_valence_band_eV": 1.12, "below_conduction_band_eV": 1.82}], "formation_energy_with_fermi_level_at_valence_band_top_eV": {"+1": 0.87, "0": 1.29, "-1": 2.42}, "formation_energy_with_fermi_level_in_mid_gap_eV": 0.95, "growth_for_these_energies": {"favours_the_defect": "most", "chemical_potentials_from_elements_at_0_K_eV": {"Au": 0.0, "Zn": -1.48}, "in_equilibrium_with": ["the phases into which the crystal would decompose, in its place", "solid AuSe from the Materials Project", "solid ZnSe from the Materials Project"]}, "unpaired_electrons": {"+1": 2, "0": 1, "-1": 0}}, "bader_charges": {"method": "Bader's partition of r²SCAN+rVV10's density in our DFT code, on VASP's structures and spins, in units of e. They are usually much smaller than formal charges.", "by_the_cell's_charge": {"+1": {"guest": 0.17, "atom_that_it_replaces": 0.85, "nearest_neighbours": [{"element": "Se", "count": 4, "mean_charge": -0.97, "in_the_perfect_crystal": -1.25}]}, "0": {"guest": 0.11, "atom_that_it_replaces": 0.85, "nearest_neighbours": [{"element": "Se", "count": 4, "mean_charge": -1.08, "in_the_perfect_crystal": -1.25}]}, "−1": {"guest": -0.02, "atom_that_it_replaces": 0.85, "nearest_neighbours": [{"element": "Se", "count": 4, "mean_charge": -1.19, "in_the_perfect_crystal": -1.25}]}}}, "second_code": {"method": "Our DFT code repeated the stable states in r²SCAN+rVV10 as single points on VASP's structures and spins, with its own PAW files and its own energies of the elements. It then searched each for a lower electronic state, with the spin free and the atoms held. The structures, the band edges, any change in a larger supercell and any hydrogen-like estimate are taken from the first calculation, so those aren't checked.", "levels_above_valence_band": {"(+1/0)": {"VASP_eV": 0.43, "dft_eV": 0.43, "difference_as_percent_of_the_gap": -0.1}, "(0/−1)": {"VASP_eV": 1.12, "dft_eV": 1.14, "difference_as_percent_of_the_gap": 0.4}}, "formation_energy_from_the_elements_in_mid_gap": {"VASP_eV": 2.37, "dft_eV": 2.43, "difference_as_percent": 2.5}, "search_by_charge": {"+1": "It found no state more than 0.05 eV lower.", "0": "It found no state more than 0.05 eV lower.", "−1": "It found no state more than 0.05 eV lower."}}, "g0w0": {"method": "Our DFT code ran G₀W₀ from r²SCAN, without spin–orbit coupling, on the host's own cell, with a k-mesh of 4×4×3, and on the defect's closed shells, with the supercell's 48 sites and one k-point. A closed shell's quasiparticle gives the level with the atoms held, and our own code corrects that for the cell's size, taking its charge as a point. VASP's energy of the relaxation that follows is added where an electron leaves, and subtracted where one arrives. A level that takes several electrons at once is the mean of its steps. These levels weren't converged in the cell's size or checked against measurements, and a d or f level can depend strongly on the functional from which G₀W₀ starts.", "host's_gap_eV": 3.52, "levels": {"(0/−1)": {"r²SCAN+rVV10's_level_as_percent_of_HSE06's_gap": 38, "G₀W₀'s_level_above_its_valence_band_eV": 1.36, "as_percent_of_its_gap": 39, "steps": [{"from_charge": -1, "to_charge": 0, "G₀W₀'s_level_with_the_atoms_held_eV": 1.11, "r²SCAN+rVV10's_relaxation_energy_eV": 0.27, "change_in_a_larger_supercell_eV": -0.02}]}}}}, "HSE06": {"method": {"name": "HSE06 supercell at one k-point, with the atoms relaxed from where r²SCAN+rVV10 left them after a search in PBEsol, and corrected for its size, with r²SCAN+rVV10's changes of energy in a larger supercell of 96 atoms", "program": "Our DFT code, after the semilocal runs in VASP 6.6.1, with our own scripts for the search, the relaxations and the size correction", "known_error": "As it's run here, against 33 measured levels of 4d and 5d metals on a site (21 in Si or Ge), this method was 0.12 eV off on average, or 10% of the gap (32% at worst), and mostly too high, where guessing mid-gap is 26% off. Any that it didn't find in the gap (6) count as at its edge. That passed our mark. As it's run here, 22 levels of single acceptors were 0.12 eV from measured ones on average, or 29% of their mean depth. It gave no value for 2 more, which may be the harder ones. The tests of the method as it's run here weren't blind: the calculation, and our rules for which values count, were refined after results on those cases had been seen, though nothing was fitted to them."}, "values": {"host_band_gap_eV": 2.94, "stable_charges": [1, 0, -1], "transition_levels": [{"charges": "+1/0", "above_valence_band_eV": 0.29, "below_conduction_band_eV": 2.65}, {"charges": "0/-1", "above_valence_band_eV": 1.03, "below_conduction_band_eV": 1.91}]}}, "DD-RSH-CAM": {"method": {"name": "DD-RSH-CAM supercell at one k-point, with the atoms relaxed from where r²SCAN+rVV10 left them after a search in PBEsol, and corrected for its size, with r²SCAN+rVV10's changes of energy in a larger supercell of 96 atoms", "program": "Our DFT code, after the semilocal runs in VASP 6.6.1, with our own scripts for the search, the relaxations and the size correction", "known_error": "As it's run here, against 31 measured levels of 4d and 5d metals on a site (21 in Si or Ge), this method was 0.17 eV off on average, or 13% of the gap (32% at worst), and mostly too high, where guessing mid-gap is 25% off. Any that it didn't find in the gap (6) count as at its edge. That passed our mark. It gave no value for 2 more. As it's run here, 20 levels of single acceptors were 0.53 eV from measured ones on average, or 122% of their mean depth, and mostly too deep. We count that as a miss. It gave no value for 4 more, which may be the harder ones. The tests of the method as it's run here weren't blind: the calculation, and our rules for which values count, were refined after results on those cases had been seen, though nothing was fitted to them."}, "values": {"host_band_gap_eV": 3.75, "stable_charges": [1, 0, -1], "transition_levels": [{"charges": "+1/0", "above_valence_band_eV": 0.62, "below_conduction_band_eV": 3.13}, {"charges": "0/-1", "above_valence_band_eV": 1.33, "below_conduction_band_eV": 2.42}], "capture_of_a_carrier": {"charge_before": 0, "captures": "electron", "zero_phonon_line_eV": 2.42, "relaxation_energy_eV": 0.33, "mean_phonon_energy_meV": 29, "huang_rhys_factor": 11.6, "classical_barrier_to_nonradiative_capture_eV": 3.26, "emission_peak_if_radiative_eV": 2.09, "emission_width_at_300_K_eV": 0.32}}}}, "formation_energy_from_the_elements_in_mid_gap": {"about": "The guest comes from its element at 0 K, and any atom that it replaces returns to its own, so no compound limits their chemical potentials. The Fermi level is in the middle of HSE06's gap, and each method has its own lowest charge there. The elements have r²SCAN's structures and magnetic orders in each method, but for weak moments and moves worth under 0.05 eV, and any change that r²SCAN found in a larger supercell is added in each. Unless it's noted otherwise, the r²SCAN and rev-vdW-DF2 values are VASP's, shifted by our DFT code's difference from it on single points in r²SCAN. The HSE06 value comes from the same code and supercells as its levels, with no dispersion forces. The rev-vdW-DF2 value comes from single points in VASP on r²SCAN's structures and spins, at each charge within 0.5 eV of the lowest in r²SCAN. HSE06's and rev-vdW-DF2's formation energies haven't been checked against measurements.", "r²SCAN+rVV10": {"program": "VASP, shifted towards our DFT code", "charge": -1, "energy_eV": 2.43}, "HSE06": {"program": "our DFT code", "charge": -1, "energy_eV": 2.38, "by_charge_with_fermi_level_at_valence_band_top_eV": {"+1": 2.52, "0": 2.81, "−1": 3.85}}, "rev-vdW-DF2": {"program": "VASP, shifted towards our DFT code", "charge": -1, "energy_eV": 2.31}, "agreement": {"on_the_sign": "they agree", "spread_eV": 0.12, "spread_as_percent_of_the_mean_size": 5}}, "explaining_quantities": {"about": "These are for the first supercell, and the charges that came out stable, except those whose energy is only an estimate. Each functional relaxes from the last one's structure, and stops once it's predicted to gain under 8 meV more (16 in r²SCAN, after its first step), so distances may be a few hundredths of an Å off its own minimum, or still the last one's. One k-point can split bonds that should be equal, by as much as 6% for a soft centre in a narrow gap, and so a splitting of that size doesn't show a real distortion. A guest's move off its site may be false too. Orbitals are Kohn–Sham ones at the supercell's one k-point, which misses the band edges, and count from that functional's own valence-band top with no correction for the cell's charge, so they aren't transition levels. The nearest atoms needn't all be bonded.", "host_band_edges_on_r²SCAN+rVV10's_structure_with_the_mean_potentials_aligned": {"r²SCAN+rVV10": {"valence_band_top_eV": 0.0, "conduction_band_bottom_eV": 2.42}, "HSE06": {"valence_band_top_eV": -0.35, "conduction_band_bottom_eV": 2.6}}, "host_static_permittivity_in_r²SCAN_principal_values": [7.8, 8.1, 8.1], "r²SCAN+rVV10": {"moments_and_shares": "within VASP's atomic spheres", "nearest_atoms_of_the_replaced_atom_Å": {"Se": [2.47, 2.47, 2.47, 2.47]}, "by_charge": {"+1": {"no_atom_moved_in_this_functional": true, "nearest_atoms_Å": {"Se": [2.54, 2.55, 2.56, 2.56]}, "guest_off_its_site_Å": 0.05, "largest_move_of_a_host_atom_Å": 0.12, "the_cell's_moment_μB": 2, "moment_on_the_guest_μB": 0.39, "highest_filled_orbital": {"eV": -0.03, "percent_on_the_guest": 31}, "lowest_empty_orbital": {"eV": 0.19, "percent_on_the_guest": 30}}, "0": {"no_atom_moved_in_this_functional": true, "nearest_atoms_Å": {"Se": [2.49, 2.49, 2.67, 2.68]}, "guest_off_its_site_Å": 0.4, "largest_move_of_a_host_atom_Å": 0.26, "the_cell's_moment_μB": 1, "moment_on_the_guest_μB": 0.26, "highest_filled_orbital": {"eV": 0.31, "percent_on_the_guest": 29}, "lowest_empty_orbital": {"eV": 0.54, "percent_on_the_guest": 40}}, "-1": {"nearest_atoms_Å": {"Se": [2.52, 2.52, 2.72, 2.83]}, "guest_off_its_site_Å": 0.48, "largest_move_of_a_host_atom_Å": 0.29, "the_cell's_moment_μB": 0, "highest_filled_orbital": {"eV": 0.71, "percent_on_the_guest": 46}, "lowest_empty_orbital": {"eV": 3.46, "percent_on_the_guest": 2}}}}, "HSE06": {"moments_and_shares": "Hirshfeld's and Voronoi's, in our DFT code", "nearest_atoms_of_the_replaced_atom_Å": {"Se": [2.47, 2.47, 2.47, 2.47]}, "by_charge": {"+1": {"nearest_atoms_Å": {"Se": [2.51, 2.53, 2.58, 2.58]}, "guest_off_its_site_Å": 0.17, "largest_move_of_a_host_atom_Å": 0.18, "the_cell's_moment_μB": 2, "moment_on_the_guest_μB": 0.48, "highest_filled_orbital": {"eV": -0.12, "percent_on_the_guest": 15}, "lowest_empty_orbital": {"eV": 0.72, "percent_on_the_guest": 24}}, "0": {"no_atom_moved_in_this_functional": true, "nearest_atoms_Å": {"Se": [2.49, 2.5, 2.68, 2.68]}, "guest_off_its_site_Å": 0.4, "largest_move_of_a_host_atom_Å": 0.26, "the_cell's_moment_μB": 1, "moment_on_the_guest_μB": 0.31, "highest_filled_orbital": {"eV": 0.29, "percent_on_the_guest": 18}, "lowest_empty_orbital": {"eV": 1.04, "percent_on_the_guest": 31}}, "-1": {"nearest_atoms_Å": {"Se": [2.5, 2.5, 2.71, 2.81]}, "guest_off_its_site_Å": 0.48, "largest_move_of_a_host_atom_Å": 0.26, "the_cell's_moment_μB": 0, "highest_filled_orbital": {"eV": 0.66, "percent_on_the_guest": 31}, "lowest_empty_orbital": {"eV": 4.05, "percent_on_the_guest": 2}}}}, "DD-RSH-CAM": {"moments_and_shares": "Hirshfeld's and Voronoi's, in our DFT code", "nearest_atoms_of_the_replaced_atom_Å": {"Se": [2.48, 2.48, 2.48, 2.48]}, "by_charge": {"+1": {"nearest_atoms_Å": {"Se": [2.5, 2.53, 2.58, 2.59]}, "guest_off_its_site_Å": 0.19, "largest_move_of_a_host_atom_Å": 0.19, "the_cell's_moment_μB": 2, "moment_on_the_guest_μB": 0.45, "highest_filled_orbital": {"eV": -0.12, "percent_on_the_guest": 13}, "lowest_empty_orbital": {"eV": 1.34, "percent_on_the_guest": 23}}, "0": {"nearest_atoms_Å": {"Se": [2.48, 2.48, 2.66, 2.68]}, "guest_off_its_site_Å": 0.38, "largest_move_of_a_host_atom_Å": 0.23, "the_cell's_moment_μB": 1, "moment_on_the_guest_μB": 0.31, "highest_filled_orbital": {"eV": 0.35, "percent_on_the_guest": 16}, "lowest_empty_orbital": {"eV": 1.7, "percent_on_the_guest": 31}}, "-1": {"nearest_atoms_Å": {"Se": [2.51, 2.51, 2.7, 2.8]}, "guest_off_its_site_Å": 0.45, "largest_move_of_a_host_atom_Å": 0.25, "the_cell's_moment_μB": 0, "highest_filled_orbital": {"eV": 0.63, "percent_on_the_guest": 26}, "lowest_empty_orbital": {"eV": 4.87, "percent_on_the_guest": 2}}}}}, "structure": {"host": {"relaxed_in": "r²SCAN+rVV10", "relaxed_by": "our DFT code", "cell": {"a": 4.081, "c": 5.816}, "sites": [["Mg", "1a", 0, 0, 0], ["Zn", "1c", 0.5, 0.5, 0.5], ["Se", "2g", 0, 0.5, 0.2628]], "starting_structure": "an ordered model of a disordered alloy, made by putting other elements into a structure from the Materials Project or the Crystallography Open Database and relaxing it with the learned potential PET-OMat"}, "defect_in_r²SCAN+rVV10": {"supercell_vectors_Å": [[-4.081, -8.161, -5.816], [4.081, -8.161, 5.816], [-8.161, 4.081, 5.816]], "the_16_nearest_atoms_from_the_guest_by_charge_Å": {"+1": [["Se", -2.06, -0.03, -1.49], ["Se", 0.06, 2.07, 1.48], ["Se", 0.05, -2.1, 1.46], ["Se", 2.11, -0.05, -1.44], ["Zn", 0.05, 4.04, -0.02], ["Zn", -4.05, -0.03, -0.01], ["Zn", 0.04, -4.08, -0.02], ["Zn", 4.11, -0.03, 0.04], ["Mg", -2.04, 2.01, 2.96], ["Mg", -1.99, 2.05, -2.97], ["Mg", 2.07, 2.02, -2.94], ["Mg", -2.04, -2.05, 2.95], ["Mg", -1.99, -2.11, -2.97], ["Mg", 2.12, 2.03, 2.98], ["Mg", 2.12, -2.06, 2.97], ["Mg", 2.08, -2.11, -2.96]], "0": [["Se", 2.29, 0.01, -0.98], ["Se", -2.29, 0.01, -0.98], ["Se", -0.03, 2.08, 1.68], ["Se", -0.02, -2.09, 1.68], ["Mg", 2.02, -2.05, -2.45], ["Mg", 2.05, 2.05, -2.48], ["Mg", -2.06, -2.05, -2.48], ["Mg", -2.05, 2.05, -2.49], ["Zn", -0.04, 4.14, 0.38], ["Zn", 0.01, -4.15, 0.4], ["Zn", -4.26, -0.01, 0.48], ["Zn", 4.27, -0.02, 0.47], ["Mg", 1.99, 2.02, 3.23], ["Mg", 2.0, -2.04, 3.23], ["Mg", -2.03, 2.01, 3.25], ["Mg", -2.02, -2.05, 3.25]], "-1": [["Se", 2.3, -0.12, -1.02], ["Se", -2.3, -0.13, -1.02], ["Se", -0.02, 1.98, 1.86], ["Se", 0.0, -2.15, 1.84], ["Mg", 2.03, 1.93, -2.43], ["Mg", -2.05, 1.92, -2.44], ["Mg", 2.03, -2.17, -2.43], ["Mg", -2.08, -2.17, -2.45], ["Zn", -0.05, 3.97, 0.5], ["Zn", 0.0, -4.16, 0.53], ["Zn", 4.17, -0.12, 0.5], ["Zn", -4.18, -0.13, 0.48], ["Mg", 1.99, 1.94, 3.35], ["Mg", -2.04, 1.93, 3.34], ["Se", -0.01, 1.92, -3.97], ["Mg", 2.0, -2.17, 3.34]]}}}, "notes": {"on all the methods": ["Charges from +3 to −1 were calculated, in a supercell of 48 atoms whose images lie 10.8 Å apart. There, at one mean-value k-point, away from Γ, VASP relaxed 38 defect structures with PBEsol, and then, with r²SCAN+rVV10, the best at each charge that the defect held. A relaxation stops, often at its first step in the second functional, once it is predicted to gain under 4 meV more in the first or 8 meV in the second (16 after its first step), and that gain is counted. One that runs out of steps may have up to 50 meV left. The size correction (after Kumagai and Oba) uses a static permittivity of 7.8 to 8.1 by axis. Of the structures in PBEsol, 16 began from random distortions, at charges of +2, +1, 0 and −1. Where PBEsol left other forms near the best there, the lowest few were relaxed in r²SCAN+rVV10 too. Last, three in PBEsol began from the best structure of a nearby charge. That stage found no clearly lower state that is counted. Since the first supercell's size can decide between close structures, one more of them, at a charge of +1, was relaxed in r²SCAN+rVV10 in a larger one too. No clearly lower state came of that. Afterwards the best structure was relaxed again in r²SCAN+rVV10 with another net moment: 2 μB at +3. Such starting structures were picked by the spins that a hybrid or a second code had found in a first pass, by close d orbitals, or by the next charge's new spin. That gave a lower state, in the first supercell by 0.38 eV at +3 (from 0 to 2 μB).", "Only the nearest neighbours are listed, so longer bonds may be left out.", "Every value leaves out spin–orbit coupling, which in r²SCAN+rVV10 narrows the host's gap by 0.12 eV (5%). It is strong in the 5d shell of Au, so any level or spin that involves that shell is less sure.", "The host was relaxed with its symmetry kept. On a coarser k-mesh that both codes took, VASP's gap with the supercell's PAW files differs from our DFT code's in HSE06 by −0.015 eV (−0.5%), and in DD-RSH-CAM by −0.023 eV (−0.6%).", "DD-RSH-CAM's share of exact exchange comes from the electronic permittivity in r²SCAN, and wasn't made self-consistent. Fitted to the screening in the random-phase approximation on r²SCAN's bands, its inverse range is 1.19 Å⁻¹.", "The search can still miss a lower structure. In 91 settled defects of a random sample, twelve further random starting structures at each charge that they held lowered the least energy at some Fermi level by over 0.1 eV in 11, in r²SCAN's first supercell. The median of those falls was 0.4 eV (17% of the gap), and the largest 1.9 eV. Counting unstable charges too, 27 of 424 states fell by over 0.1 eV. This record's values include no such further random structures.", "To scale any error here, 0.1 eV is 3.4% of this crystal's gap in HSE06. The tests and other runs of ours that the methods' notes cite mostly used earlier builds of the programs."], "on r²SCAN+rVV10": ["Aligned by the mean electrostatic potential, HSE06's valence-band top lies 0.35 eV below r²SCAN+rVV10's, and its conduction-band bottom 0.18 eV above r²SCAN+rVV10's, whose gap is 2.42 eV with the supercell's settings. Unless it is said below, a deep level stays put while those edges move, so its depth changes by that edge's shift.", "With r²SCAN+rVV10, VASP also relaxed the states that are stable or nearly so in a larger supercell, of 96 atoms whose images lie 14.2 Å apart, and corrected them likewise. That changed their energies by −0.11 eV at +1, −0.06 eV at 0 and −0.08 eV at −1. One more state was run in that cell, but at a charge of +2, a carrier that was held in the first cell didn't stay localised there by our test, which can be too strict, so its energy is less sure. The results include those changes, while the structures and the relaxation that follows a capture are the first cell's. Any other charge takes the change of the nearest one that was repeated. Counting from the valence-band top, the first cell alone gave (+1/0) at 0.38 eV; (0/−1) at 1.15 eV.", "At a charge of +1, with two unpaired electrons and 54% of the atoms' spin on one Au and two Se, it has 4 Se at 2.55 Å, where Zn had 4 Se at 2.46 Å. At a charge of 0, with one unpaired electron and 38% of the atoms' spin on one Au, it has 4 Se at 2.49 to 2.68 Å, where Zn had 4 Se at 2.46 Å, and lies 0.4 Å off the site. At a charge of −1, it has 4 Se at 2.52 to 2.83 Å, where Zn had 4 Se at 2.46 Å, and lies 0.5 Å off the site.", "These energies put the crystal 29 meV per atom above its competing phases of other formulas, which is within the functional's error, so it is taken as level with them, which narrows the chemical potentials' range or fixes them.", "Of that relaxation, 0.11 eV is the correction for the cell's size, mostly for the ions' polarisation beyond it. The motion and its forces are only those within the cell. By the forces that set off that motion, the phonons' mean energy is 26 meV, and so the Huang–Rhys factor is 11. That makes the band 0.20 eV wide at half its height in the cold, and 0.30 eV at 300 K. The two states' parabolas cross 2.1 eV up, which is the classical barrier to capture without light. Any error in HSE06's gap passes into these energies. Stiff modes rule the phonons' mean energy, so the Huang–Rhys factor is a lower bound. This isn't the light of a transition within Au's own d or f shells, which wasn't calculated. In our tests of an earlier version of this method in GaN, emission peaks were 0.15 to 0.9 eV too low, or 4 to 26% of its gap.", "Where Au has a partly filled d or f shell, its levels are less sure, since r²SCAN misplaces such a shell.", "These numbers aren't settled, and are only for information. With the Fermi level at the valence-band top, the formation energy came out at 2.00 eV at a charge of +3 and 1.03 eV at +2.", "With the Fermi level less than 0.52 eV below the conduction-band bottom its energy is below zero, so it would form until it had pushed the Fermi level back.", "HSE06 often makes so wide a gap too narrow, by a few tenths of an eV or, in the widest, by over 2 eV, so levels may lie further from one edge or both than is given, and one just inside the true gap may be missed. The edges' error also passes into the formation energies of charged states, and of those with a shallow or localised carrier.", "The chemical potentials rest on energies at 0 K in r²SCAN+rVV10, by our DFT code, of the elements, the host and any competing phases, each relaxed within its symmetry and searched for lower magnetic states in small cells. Those phases were picked from lists of known and predicted crystals by earlier calculations and learned potentials' estimates, so one may have been missed. Unmeasured cells that seem to be only the host with a little of the guest weren't counted.", "The formation energy depends only on the difference between the two chemical potentials, and other pairs may give the same."], "on HSE06": ["Our DFT code then relaxed the perfect cell and six of the defect's structures in HSE06, on the same lattice but without dispersion forces. The perfect cell's atoms moved by up to 0.01 Å, which gained 0.00 eV, and the defect's structures were given the same moves beforehand. The valence-band top and the gap of 2.94 eV are HSE06's by our DFT code for the crystal's own cell, whose atoms were relaxed likewise, but on a k-mesh and with its symmetry kept. That hardly changed the gap.", "At each structure's end our DFT code searched for a lower electronic state, with the net spin free. The atoms were held in that search, so it can miss a state that is lower only once they have moved. At a charge of +3 the state that counts is that search's, with opposed moments and no net spin, and lies 0.05 eV below the state with no net spin from which the search began, which is part of its gain on relaxing.", "With r²SCAN+rVV10, VASP also relaxed the states that are stable or nearly so in a larger supercell, of 96 atoms whose images lie 14.2 Å apart, and corrected them likewise. That changed their energies by −0.11 eV at +1, −0.06 eV at 0 and −0.08 eV at −1. One more state was run in that cell, but at a charge of +2, a carrier that was held in the first cell didn't stay localised there by our test, which can be too strict, so its energy is less sure. HSE06 wasn't run in that cell, and its energies at those charges are given the same changes. Any other charge takes the change of the nearest one that was repeated.", "Counting from the valence-band top, the study from r²SCAN+rVV10's energies, in the same gap, has (+1/0) at 0.43 eV; (0/−1) at 1.12 eV.", "At a charge of +1, with two unpaired electrons and 71% of the atoms' spin on one Au and three Se, it has 4 Se at 2.51 to 2.58 Å, where Zn had 4 Se at 2.47 Å. At a charge of 0, with one unpaired electron and 70% of the atoms' spin on one Au and three Se, it has 4 Se at 2.49 to 2.68 Å, where Zn had 4 Se at 2.47 Å, and lies 0.4 Å off the site. At a charge of −1, it has 4 Se at 2.50 to 2.81 Å, where Zn had 4 Se at 2.47 Å, and lies 0.5 Å off the site.", "The defect's own relaxation in HSE06 gained 0.09 eV at +3, 0.03 eV at +2, 0.04 eV at +1, 0.00 eV at 0 and 0.00 eV at −1.", "Of that relaxation, 0.11 eV is the correction for the cell's size, mostly for the ions' polarisation beyond it. The motion and its forces are only those within the cell. By the forces that set off that motion, the phonons' mean energy is 28 meV, and so the Huang–Rhys factor is 10. That makes the band 0.21 eV wide at half its height in the cold, and 0.29 eV at 300 K. The two states' parabolas cross 2.4 eV up, which is the classical barrier to capture without light. Any error in HSE06's gap passes into these energies. Stiff modes rule the phonons' mean energy, so the Huang–Rhys factor is a lower bound. This isn't the light of a transition within Au's own d or f shells, which wasn't calculated. This hybrid's light, as it's calculated here, wasn't checked against measurement.", "Where Au has a partly filled d or f shell, its levels are less sure, since its starting structures and spins come from semilocal functionals, and a hybrid too can misplace such a shell.", "HSE06 often makes so wide a gap too narrow, by a few tenths of an eV or, in the widest, by over 2 eV, so levels may lie further from one edge or both than is given, and one just inside the true gap may be missed.", "The search can miss holes that are trapped on separate anions, and the hybrid was given a further start for them only where its notes say so, on one choice of atoms. So a state with several holes may lie lower than any here, by some tenths of an eV or more, which would move or add levels on the valence band's side."], "on DD-RSH-CAM": ["Our DFT code then relaxed the perfect cell and six of the defect's structures in DD-RSH-CAM, on the same lattice but without dispersion forces. The perfect cell's atoms moved by up to 0.02 Å, which gained 0.04 eV, and the defect's structures were given the same moves beforehand. The valence-band top and the gap of 3.75 eV are DD-RSH-CAM's by our DFT code for the crystal's own cell, whose atoms were relaxed likewise, but on a k-mesh and with its symmetry kept. That widened the gap by 0.01 eV. DD-RSH-CAM's share of exact exchange falls from 100% at short range to 19% at long range, which is the inverse of the crystal's electronic permittivity, and is half way between at 0.4 Å.", "At each structure's end our DFT code searched for a lower electronic state, with the net spin free. The atoms were held in that search, so it can miss a state that is lower only once they have moved. At a charge of +3 the state that counts is that search's, with opposed moments and no net spin, and lies 0.08 eV below the state with no net spin from which the search began, which is part of its gain on relaxing.", "With r²SCAN+rVV10, VASP also relaxed the states that are stable or nearly so in a larger supercell, of 96 atoms whose images lie 14.2 Å apart, and corrected them likewise. That changed their energies by −0.11 eV at +1, −0.06 eV at 0 and −0.08 eV at −1. One more state was run in that cell, but at a charge of +2, a carrier that was held in the first cell didn't stay localised there by our test, which can be too strict, so its energy is less sure. DD-RSH-CAM wasn't run in that cell, and its energies at those charges are given the same changes. Any other charge takes the change of the nearest one that was repeated.", "As the Fermi level rises through the gap, the defect's charge goes from +1 to 0, then −1. (+1/0) lies 0.62 eV above the valence-band top and 3.13 eV below the conduction-band bottom. (0/−1) lies 1.33 eV above the valence-band top and 2.42 eV below the conduction-band bottom.", "Counting from the valence-band top, the study from r²SCAN+rVV10's energies, in HSE06's gap of 2.9 eV, has (+1/0) at 0.43 eV; (0/−1) at 1.12 eV.", "At a charge of +1, with two unpaired electrons and 75% of the atoms' spin on one Au and three Se, it has 4 Se at 2.50 to 2.59 Å, where Zn had 4 Se at 2.47 Å. At a charge of 0, with one unpaired electron and 74% of the atoms' spin on one Au and three Se, it has 4 Se at 2.48 to 2.68 Å, where Zn had 4 Se at 2.47 Å, and lies 0.4 Å off the site. At a charge of −1, it has 4 Se at 2.51 to 2.80 Å, where Zn had 4 Se at 2.47 Å, and lies 0.5 Å off the site.", "The defect's own relaxation in DD-RSH-CAM gained 0.18 eV at +3, 0.06 eV at +2, 0.08 eV at +1, 0.01 eV at 0 and 0.01 eV at −1.", "At a charge of 0 the defect can capture an electron from the conduction-band bottom, which frees 2.42 eV. The atoms then move, by 3.7 amu^½ Å in mass-weighted distance, and give 0.33 eV to phonons, so the emission peaks at 2.09 eV. Of that relaxation, 0.12 eV is the correction for the cell's size, mostly for the ions' polarisation beyond it. The motion and its forces are only those within the cell. By the forces that set off that motion, the phonons' mean energy is 29 meV, and so the Huang–Rhys factor is 12. That makes the band 0.23 eV wide at half its height in the cold, and 0.32 eV at 300 K. The two states' parabolas cross 3.3 eV up, which is the classical barrier to capture without light. Any error in DD-RSH-CAM's gap passes into these energies. Stiff modes rule the phonons' mean energy, so the Huang–Rhys factor is a lower bound. This isn't the light of a transition within Au's own d or f shells, which wasn't calculated. This hybrid's light, as it's calculated here, wasn't checked against measurement.", "Where Au has a partly filled d or f shell, its levels are less sure, since its starting structures and spins come from semilocal functionals, and a hybrid too can misplace such a shell.", "The search can miss holes that are trapped on separate anions, and the hybrid was given a further start for them only where its notes say so, on one choice of atoms. So a state with several holes may lie lower than any here, by some tenths of an eV or more, which would move or add levels on the valence band's side."]}, "run_times": ["HSE06 single point, with a search for lower states, in our DFT code, 2 runs (48 atoms): 80 to 198 s each on 8 vCPUs (AMD EPYC, Intel Xeon).", "HSE06 relaxation, with a search for lower states, in our DFT code, 7 runs (48 atoms): 113 to 3,164 s each on 8 vCPUs (AMD EPYC, Intel Xeon).", "HSE06 band edges of the host in our DFT code, 2 runs (4 atoms): 7 to 9 s each on 16 vCPUs (AMD EPYC).", "HSE06 relaxation of the host's own cell in our DFT code (4 atoms): 27 s on 8 vCPUs (Intel Xeon).", "DD-RSH-CAM single point, with a search for lower states, in our DFT code, 2 runs (48 atoms): 173 to 247 s each on 8 vCPUs (AMD EPYC).", "DD-RSH-CAM relaxation, with a search for lower states, in our DFT code, 7 runs (48 atoms): 201 to 2,393 s each on 8 vCPUs (AMD EPYC, Intel Xeon).", "DD-RSH-CAM band edges of the host in our DFT code, 2 runs (4 atoms): 10 to 18 s each on 16 vCPUs (AMD EPYC).", "DD-RSH-CAM relaxation of the host's own cell in our DFT code (4 atoms): 16 s on 8 vCPUs (Intel Xeon).", "HSE06 single point of a reference in our DFT code, 2 runs (1 to 2 atoms): 9 to 24 s each on 8 vCPUs (AMD EPYC).", "r²SCAN+rVV10 single point, with a search for lower states, in our DFT code, 4 runs (48 atoms): 41 to 92 s each on 8 vCPUs (AMD EPYC).", "r²SCAN+rVV10 single point of a reference in our DFT code, 2 runs (1 to 2 atoms): 4 s each on 8 vCPUs (AMD EPYC).", "G₀W₀ of the host in our DFT code (4 atoms): 22 s on 16 vCPUs (Intel Xeon).", "G₀W₀ of a doped supercell in our DFT code (48 atoms): 258 s on 16 vCPUs (Intel Xeon)."]}